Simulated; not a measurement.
{"series": "Capture at the levels of N_As–O_As in zinc-blende GaAs", "what_changes": "the charge", "about": "These values are gathered from the members' own records, and the series may have further members that aren't given here. A pair of members is compared in the methods that have both. The methods disagree on it if two put it in opposite orders, each by more than any stated margin, and it's otherwise too close to tell if one is within that margin. Signs are counted likewise. A percentage is null where the mean size is within the margin. Agreement between methods doesn't show that they're right.", "quantities": [{"quantity": "the level above the valence band, in eV", "methods_and_checks": ["DFT, in supercells of 120 to 224 sites, with the screened hybrid HSE06, r²SCAN with 1/ε∞ of exact exchange (DD-r²SCAN), the middle-range hybrid HISS and plain r²SCAN. Each has its own band edges and its own curves, along the line between the two charges' minima. A small v is a vacancy. HSE06's levels passed their lab check, missing 55 measured ones, mostly in Si, Ge and GaN, by 0.13 eV on average (10% of the gap), while HISS's and r²SCAN's failed it. HSE06's differences within a host missed by 0.14 eV, nearly their own mean size, its only three in oxides were about 0.4 eV too shallow, and no gate oxide or silicon nitride was checked."], "members": [{"member": "(+1/0)", "note": "0 is never the stable charge.", "HSE06": 0.92, "DD-r²SCAN": 0.85, "HISS": 1.11, "r²SCAN": 0.64}, {"member": "(0/-1)", "note": "0 is never the stable charge. Its own record has further notes.", "HSE06": 0.95, "DD-r²SCAN": 0.99, "HISS": 1.2, "r²SCAN": 0.76}], "agreement": {"margin": 0.03, "all methods": {"on_each_member's_sign": {"agree": 2, "disagree": 0}, "on_each_pair's_order": {"agree": 0, "disagree": 0}}, "DD-r²SCAN against HSE06": {"on_each_member's_sign": {"agree": 2, "disagree": 0}, "on_each_pair's_order": {"agree": 0, "disagree": 0}, "mean_difference": -0.015, "mean_absolute_difference_as_percent_of_the_mean_size": 5.9, "mean_absolute_difference_in_changes_between_members_as_percent_of_their_mean_size": null}, "HISS against HSE06": {"on_each_member's_sign": {"agree": 2, "disagree": 0}, "on_each_pair's_order": {"agree": 0, "disagree": 0}, "mean_difference": 0.22, "mean_absolute_difference_as_percent_of_the_mean_size": 23.5, "mean_absolute_difference_in_changes_between_members_as_percent_of_their_mean_size": null}, "r²SCAN against HSE06": {"on_each_member's_sign": {"agree": 2, "disagree": 0}, "on_each_pair's_order": {"agree": 0, "disagree": 0}, "mean_difference": -0.235, "mean_absolute_difference_as_percent_of_the_mean_size": 25.1, "mean_absolute_difference_in_changes_between_members_as_percent_of_their_mean_size": null}}}, {"quantity": "the mean of the two charges' relaxation energies, in eV", "methods_and_checks": ["DFT, in supercells of 120 to 224 sites, with the screened hybrid HSE06, r²SCAN with 1/ε∞ of exact exchange (DD-r²SCAN), the middle-range hybrid HISS and plain r²SCAN. Each has its own band edges and its own curves, along the line between the two charges' minima. A small v is a vacancy. These missed their lab check: 20 in HSE06, mostly in GaN, were too large by 0.17 eV on average (53% of their mean), as an offset and not a factor, though changes within a host were good to 28%."], "members": [{"member": "(+1/0)", "note": "0 is never the stable charge. HSE06's, DD-r²SCAN's, HISS's and r²SCAN's rest on an extended curve."}, {"member": "(0/-1)", "note": "0 is never the stable charge. Its own record has further notes."}]}, {"quantity": "the classical barrier to capturing an electron, in eV, where the level is in the gap and the curves give one under 2.5", "methods_and_checks": ["DFT, in supercells of 120 to 224 sites, with the screened hybrid HSE06, r²SCAN with 1/ε∞ of exact exchange (DD-r²SCAN), the middle-range hybrid HISS and plain r²SCAN. Each has its own band edges and its own curves, along the line between the two charges' minima. A small v is a vacancy. These missed their lab check: half of 16 in HSE06 were 0.12 to 2.3 eV where the measured activation energy is under 0.09, so a high one doesn't show that the real capture is slow."], "members": [{"member": "(+1/0)", "note": "0 is never the stable charge. HSE06's, DD-r²SCAN's, HISS's and r²SCAN's rest on an extended curve.", "HSE06": 0.0, "DD-r²SCAN": 0.0, "HISS": 0.0, "r²SCAN": 0.01}, {"member": "(0/-1)", "note": "0 is never the stable charge. Its own record has further notes.", "HSE06": 0.0, "DD-r²SCAN": 0.0, "HISS": 0.0, "r²SCAN": 0.02}], "agreement": {"margin": 0.03, "all methods": {"on_each_member's_sign": {"agree": 0, "disagree": 0, "too_close_to_tell": 2}, "on_each_pair's_order": {"agree": 0, "disagree": 0}}, "DD-r²SCAN against HSE06": {"on_each_member's_sign": {"agree": 0, "disagree": 0, "too_close_to_tell": 2}, "on_each_pair's_order": {"agree": 0, "disagree": 0}, "mean_difference": 0.0, "mean_absolute_difference_as_percent_of_the_mean_size": null, "mean_absolute_difference_in_changes_between_members_as_percent_of_their_mean_size": null}, "HISS against HSE06": {"on_each_member's_sign": {"agree": 0, "disagree": 0, "too_close_to_tell": 2}, "on_each_pair's_order": {"agree": 0, "disagree": 0}, "mean_difference": 0.0, "mean_absolute_difference_as_percent_of_the_mean_size": null, "mean_absolute_difference_in_changes_between_members_as_percent_of_their_mean_size": null}, "r²SCAN against HSE06": {"on_each_member's_sign": {"agree": 0, "disagree": 0, "too_close_to_tell": 2}, "on_each_pair's_order": {"agree": 0, "disagree": 0}, "mean_difference": 0.015, "mean_absolute_difference_as_percent_of_the_mean_size": null, "mean_absolute_difference_in_changes_between_members_as_percent_of_their_mean_size": null}}}, {"quantity": "the classical barrier to capturing a hole, in eV, where the level is in the gap and the curves give one under 2.5", "methods_and_checks": ["DFT, in supercells of 120 to 224 sites, with the screened hybrid HSE06, r²SCAN with 1/ε∞ of exact exchange (DD-r²SCAN), the middle-range hybrid HISS and plain r²SCAN. Each has its own band edges and its own curves, along the line between the two charges' minima. A small v is a vacancy. These missed their lab check: half of 16 in HSE06 were 0.12 to 2.3 eV where the measured activation energy is under 0.09, so a high one doesn't show that the real capture is slow."], "members": [{"member": "(+1/0)", "note": "0 is never the stable charge. DD-r²SCAN's and r²SCAN's rest on an extended curve.", "HSE06": 0.07, "DD-r²SCAN": 0.05, "r²SCAN": 0.01}, {"member": "(0/-1)", "note": "0 is never the stable charge. Its own record has further notes. HSE06's, DD-r²SCAN's, HISS's and r²SCAN's rest on an extended curve.", "r²SCAN": 0.07}]}]}